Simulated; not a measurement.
{"formula": "Rb2Mo3O9(SeO3)", "space_group": "P6_3", "property": "refractive index and optical absorption", "method": {"name": "r²SCAN by independent particles, moved to HSE06's gap, without excitons, local fields, phonons or spin–orbit coupling", "program": "dft", "known_error": "In our tests on 54 crystals with direct gaps over 1.2 eV, it missed the refractive index measured below the gap by 3% on average, while Abbe numbers were about a quarter too high, and absorption near the edge was often only half the measured."}, "notes": ["The onsets share the error of HSE06's gap. In our tests on 25 oxides of early transition metals to which it gave 2 to 4 eV, HSE06 missed the measured gap, mostly an edge of absorption, by 0.4 eV on average, and was usually too wide.", "The remaining notes are on the crystal's structure and ground state.", "The gap in r²SCAN is typically 20 to 30% too narrow, by our tests."], "structure": {"cell": {"a": 7.301, "c": 12.08}, "sites": [["Rb", "2b", "1/3", "2/3", 0], ["Rb", "2b", "1/3", "2/3", 0.3837], ["Mo", "6c", 0.1341, 0.3396, 0.6662], ["Se", "2a", 0, 0, 0.4359], ["O", "6c", 0.0868, 0.5472, 0.6193], ["O", "6c", 0.1178, 0.8723, 0.4958], ["O", "6c", 0.1223, 0.252, 0.1789], ["O", "6c", 0.2015, 0.405, 0.802]], "relaxed_in": "r²SCAN", "starting_structure": "a calculated one from the Materials Project"}, "values": {"refractive_index_at_long_wavelengths": 2.07, "electronic_permittivity": 4.3, "refractive_index_at_589_nm": 2.15, "refractive_index_at_589_nm_by_polarisation": {"across c": 2.17, "along c": 2.11}, "birefringence_at_long_wavelengths": 0.047, "birefringence_at_589_nm": 0.061, "abbe_number": 18, "onset_of_direct_absorption_at_1_per_μm_eV": 3.83, "onset_above_band_gap_eV": 0.02, "onset_of_direct_absorption_at_10_per_μm_eV": 4.51, "direct_absorption_at_589_nm_per_μm": 0, "efficiency_of_an_ideal_solar_cell_0.5_μm_thick_by_direct_absorption_percent": 0.2}, "ground_state": {"method": "r²SCAN", "program": "dft", "energy_above_hull_meV_per_atom": 0, "magnetic_order": "none"}, "notes_on_the_results": {"notes": ["Every transition is moved up by 0.91 eV, which makes the least direct gap 3.81 eV, as in HSE06. That is also its band gap.", "The transition across r²SCAN's least direct gap, at K, is forbidden or nearly so: its Kane energy 2|p|²/m is under 0.01 eV. The first transition at that point whose mean Kane energy is 1 eV or more lies 1.14 eV higher.", "The polarisations' onsets lie close together: their spread, from where one reaches 1 per μm to where all do, is 0.02 eV.", "Up to 11 eV, the mean ε₂, smoothed by 0.1 eV, has peaks of 7.4 at 5.0 eV and 3.8 at 9.0 eV."]}, "run_times": {"this_property": ["HSE06 single point with band energies (36 atoms, 32 k-points, bands at 3 k-points): 56 s on 32 vCPUs (AMD EPYC).", "r²SCAN single point with independent-particle optics (36 atoms, 48 k-points, 293 bands, k·p interpolation between the k-points): 2.5 min on 4 vCPUs (AMD EPYC).", "r²SCAN single point with independent-particle optics (36 atoms, 48 k-points, 1 k-point for the optics, 89 empty bands): 32 s on 16 vCPUs (AMD EPYC).", "Together these used 48 vCPU-minutes."]}}